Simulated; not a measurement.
{"formula": "GdCrI6", "space_group": "C2", "property": "magnetic ordering temperature, exchange couplings and magnons", "method": {"name": "r²SCAN+U+rVV10 (U = 1 eV on Cr) fit to collinear orders' energies, with a classical Monte Carlo", "program": "The DFT code and UppASD 6.0.2", "known_error": "On oxides and fluorides with a U it was mostly too low, and came within a quarter of the measured ordering temperature for 7 of 9 in our first test but only 1 of 11 in a second, where it gave 0.1 to 2 times the measured one, and it was far too high for a ferromagnetic iodide."}, "notes": ["These values belong to the calculated collinear order, which may well not be the real one, and another order would have others.", "The couplings are from the energies of collinear orders, with the relaxed crystal held. 27 runs were made, in cells of up to 32 atoms. The k-meshes have 8 to 36 points.", "The Curie–Weiss temperature is much rougher than an ordering temperature, and can have the wrong sign where couplings compete.", "A coupling's neighbours are the number of such pairs that an atom of its first site has, on average.", "With a U the couplings and magnons may still be too strong. Classical spins order too low, which can hide that in the temperature.", "The values leave out spin–orbit coupling.", "The remaining notes are on the crystal's structure and ground state.", "In our tests on five chlorides and bromides, the gap in r²SCAN with a U was up to 1.5 eV too narrow.", "With spin–orbit coupling a gap in r²SCAN+U+rVV10 is usually too narrow, so it needn't be nearer the real one than the gap without.", "r²SCAN+U+rVV10 can choose the wrong magnetic order, or give one to a crystal that really has none."], "caution": "Some of these results are doubtful; see the notes after them.", "values": {"curie_temperature_K": 11, "mean_field_temperature_K": 17, "curie_weiss_temperature_K": 7.7, "model_keeps_the_order": true, "magnon_bandwidth_meV": 5.7, "spin_wave_stiffness_meV_Å2": 4.2, "exchange_stiffness_pJ_per_m": 0.05, "mean_spins_with_what_they_induce_μB": {"Gd": 7.0, "Cr": 3.0}, "chief_couplings": [{"pair": "Gd–Cr", "distance_Å": 4.19, "neighbours": 1, "J_meV": 0.56}, {"pair": "Gd–Cr", "distance_Å": 4.2, "neighbours": 2, "J_meV": 0.88}, {"pair": "Gd–Cr", "distance_Å": 7.23, "neighbours": 2, "J_meV": 0.05}, {"pair": "Gd–Cr", "distance_Å": 8.34, "neighbours": 2, "J_meV": -0.08}, {"pair": "Cr–Cr", "distance_Å": 7.21, "neighbours": 2, "J_meV": 0.47}, {"pair": "Cr–Cr", "distance_Å": 7.27, "neighbours": 4, "J_meV": 0.54}, {"pair": "Cr–Cr", "distance_Å": 7.27, "neighbours": 2, "J_meV": 0.44}, {"pair": "Cr–Cr", "distance_Å": 8.38, "neighbours": 2, "J_meV": -0.27}, {"pair": "Gd–Gd", "distance_Å": 7.27, "neighbours": 4, "J_meV": -0.06}]}, "structure": {"cell": {"a": 7.275, "b": 12.592, "c": 7.213, "beta": 109.33}, "sites": [["Gd", "2a", 0, 0, 0], ["Cr", "2a", 0, 0.6674, 0], ["I", "4c", 0.2338, 0.8197, 0.2469], ["I", "4c", 0.2287, 0.6695, 0.7613], ["I", "4c", 0.2303, 0.5136, 0.2438]], "relaxed_in": "r²SCAN+U+rVV10 (U = 1 eV on Cr)", "starting_structure": "a calculated one from the Open Quantum Materials Database"}, "ground_state": {"method": "r²SCAN+U+rVV10", "program": "dft", "energy_above_hull_meV_per_atom": 30, "magnetic_order": "ferromagnetic", "kind_of_order_is_decided_in_this_method": false}, "notes_on_the_results": {"notes": ["They are fitted to E = −Σ J e·e over pairs of unit vectors, so a positive J favours parallel spins. There are 14 couplings, out to 8.4 Å, which take in those of longer bonds. Of the couplings, 5 are too small to tell from none, and taken as none. The fit misses the energies by 0.06 meV per spin, where those energies span 3.0 meV per spin. So large a misfit could hide weak couplings that matter, so the results are rough.", "All of one atom's couplings add up to: Gd +2.04, Cr +5.70 meV.", "In the model this order is stable against every small turn, so no spiral, canting or other order lies lower.", "The magnons are from linear spin-wave theory without anisotropy. Their stiffness is the geometric mean of three principal values that run from 0.64 to 12 meV Å².", "With the same couplings, quantum spins that all had one S would have mean-field and Curie–Weiss temperatures (S + 1)/S times as large as these classical ones. But the model's moments differ in size, and if the real spins do too, no such factor holds.", "The remaining notes are on the crystal's structure and ground state.", "The magnetic order is undecided, since the lowest states are too close to rank with confidence.", "The gap depends on the order: in r²SCAN+U+rVV10 and on the same k-points, another state, with opposed spins and no net moment, has a gap that is 0.22 eV wider."]}, "run_times": {"this_property": ["r²SCAN+U+rVV10 single point, 25 runs (spin-polarised): from 11 s (16 atoms, 16 k-points) to 48 s (32 atoms, 12 k-points) on 16 vCPUs (Intel Xeon), summing to 10 min.", "r²SCAN+U+rVV10 single point, 2 runs (8 atoms, 36 k-points, spin-polarised): 24 to 35 s each on 4 vCPUs (Intel Xeon).", "UppASD, classical Heisenberg Monte Carlo temperature scan with the model's ground state and spin waves (2 spins and 14 couplings per cell, supercells of some thousands of spins): 24 s on 16 vCPUs (AMD EPYC).", "Together these used 2.9 vCPU-hours."]}}